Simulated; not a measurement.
{"formula": "ZrCo2Zn", "space_group": "Fm-3m", "property": "relaxed structure and formation energy", "method": {"name": "r²SCAN", "program": "dft", "known_error": "On magnetic metals in our tests, it missed measured formation enthalpies by 0.08 eV per atom and volumes by 2% on average. Its competing phases and elements may have used any of our builds. Put on one zero, their energies agreed within 0.13 meV per atom in nine of ten, but about one magnetic run in fifty ended in another state."}, "notes": ["A learned potential took the relaxation's first steps, and DFT finished it. No distortion of lower symmetry was looked for, except any that an order of spins or orbitals brings, so the crystal may be unstable against one.", "The hull is built from a list of measured and predicted phases of these elements, in the same method. Most of those were relaxed by a learned potential and then loosely by DFT, which in a few left the potential's cell as it was.", "In our tests the cohesive energies of 22 transition metals missed by 0.4 eV per atom on average, and a compound carries its elements' errors in proportion.", "The states at the Fermi level are averaged over about 0.1 eV.", "The formation energy is relative to ω-Zr (lower in r²SCAN than its usual form), ferromagnetic fcc Co (lower in r²SCAN than its usual form) and hcp Zn.", "Our list of phases has no other structure of this formula, so none was compared.", "The relaxed crystal is itself among the listed phases, one from the Materials Project.", "r²SCAN puts the magnetic metals Cr, Fe and Co too low in energy beside many of their compounds, so one that has been made can seem unstable, most of all where that element is among its competing phases. In our tests, the formation energies of CoSb, Co₂P, Zr₂Co, HfCo₂, FeGe, FeSi and Cr₃Si lay about 0.1 to 0.2 eV per atom above measured ones, but those of Pt's alloys with Cr or Fe (CrPt₃, FePt, FePt₃ and Fe₃Pt) lay about as far below.", "r²SCAN can give a metal moments that are too large, or that the real one lacks, and can choose the wrong order."], "caution": "Some of these results are doubtful; see the notes after them.", "structure": {"cell": {"a": 6.062}, "sites": [["Zr", "4a", 0, 0, 0], ["Co", "8c", 0.25, 0.25, 0.25], ["Zn", "4b", 0.5, 0.5, 0.5]], "relaxed_in": "r²SCAN", "before_relaxation": {"source": "a calculated one from the Materials Project", "space_group": "Fm-3m", "cell": {"a": 5.983}, "sites": [["Zr", "4a", 0, 0, 0], ["Co", "8c", 0.25, 0.25, 0.25], ["Zn", "4b", 0.5, 0.5, 0.5]]}}, "values": {"formation_energy_eV_per_atom": -0.225, "energy_above_hull_meV_per_atom": 34, "cohesive_energy_eV_per_atom": 4.38, "band_gap_eV": 0.0, "states_at_fermi_level_per_eV_per_atom": 0.42, "unenhanced_sommerfeld_coefficient_mJ_per_K2_per_mol_of_atoms": 0.98, "density_g_per_cm3": 8.19, "volume_Å3_per_atom": 13.92, "magnetic_order": "antiferromagnetic", "kind_of_order_is_decided_in_this_method": true, "net_moment_μB_per_formula_unit": 0.0, "dimensions_of_bonding": 3, "is_polar": false, "nearest_neighbours_Å": {"Co–Zn": 2.62, "Zr–Co": 2.62}, "neighbours": {"Zr": "8 Co at 2.62 Å and 6 Zn at 3.03 Å", "Co": "4 Zr at 2.62 Å, 4 Zn at 2.62 Å and 6 Co at 3.03 Å", "Zn": "8 Co at 2.62 Å and 6 Zr at 3.03 Å"}, "lowest_mixture_of_other_formulas": [{"formula": "Zr6Co23", "space_group": "Fm-3m", "share_of_atoms": 0.63, "formation_energy_eV_per_atom": -0.195, "structure_is_from": "the Materials Project"}, {"formula": "ZrZn2", "space_group": "Fd-3m", "share_of_atoms": 0.326, "formation_energy_eV_per_atom": -0.374, "structure_is_from": "the Materials Project"}, {"formula": "ZrZn3", "space_group": "P6_3/mmc", "share_of_atoms": 0.043, "formation_energy_eV_per_atom": -0.322, "structure_is_from": "the Materials Project"}], "energy_above_that_mixture_meV_per_atom": 34}, "notes_on_the_results": {"notes": ["In its magnetic order, a distortion strains the crystal by up to 2.2%, which is averaged out in the structure that is given."]}, "run_times": {"relaxation_and_ground_state": ["The learned potential PET-OMat, first guess at the structure, which DFT may not use (4 atoms): 9 s on 4 vCPUs (AMD EPYC).", "r²SCAN single point, 12 runs: from 4 s (4 atoms, 9×9×9 k-mesh, light settings) to 31 s (8 atoms, 768 k-points, spin-polarised) on 4 vCPUs (AMD EPYC), summing to 2.4 min.", "r²SCAN relaxation, 5 runs (4 atoms): from 13 s (9×9×9 k-mesh, spin-polarised, 6 steps) to 15 s (16×16×16 k-mesh, 4 steps) on 4 vCPUs (AMD EPYC), summing to 69 s.", "r²SCAN relaxation (8 atoms, 392 k-points, spin-polarised, 6 steps): 15 s on 16 vCPUs (AMD EPYC).", "r²SCAN single point with band energies (8 atoms, 768 k-points, bands at 193 k-points, spin-polarised): 15 s on 16 vCPUs (AMD EPYC).", "Together these used 23 vCPU-minutes."]}}